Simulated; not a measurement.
{"formula": "Y3Pt3InSn2", "space_group": "Amm2", "property": "optical response and colour of a metal", "method": {"name": "r²SCAN", "program": "dft", "known_error": "In our tests on 21 metals, its reflectance near 633 nm missed the measured one by 4 percentage points in the median, but by 19 to 28 in copper, TiN and AuAl₂, and in an earlier test by 38 in VN."}, "notes": ["The spectrum is that of independent particles, without local fields or spin–orbit coupling. The free electrons' damping isn't calculated, but taken as 0.1 eV. The transitions between bands are smeared by 0.1 eV, and their lifetimes, which would smooth peaks and dips, are left out.", "A reflectance is a flat surface's at normal incidence, and the colour is that of its mirror reflection in daylight. They and ε are means over polarisations. The film is free-standing and has that mean ε, and the sunlight is AM1.5G. The sphere is far smaller than the wavelength, and a value for a range is a mean over photon energy. The dip is the lowest clear local minimum from 390 to 750 nm, and its place is only rough.", "The lowest plasmon is taken as the first energy at which ε₁ rises through zero with an ε₂ under 2, or under 5 if that zero is sharp. The strongest peak of energy loss can lie far higher. Over 8 eV ε₁ often grazes zero, so the plasmon can be many eV wide, and another zero could have counted. Its energy hasn't been tested against measurement."], "structure": {"cell": {"a": 3.891, "b": 13.17, "c": 7.59}, "sites": [["Y", "2a", 0, 0, 0], ["Y", "4d", 0, 0.2009, 0.3876], ["Pt", "2a", 0, 0, 0.5972], ["Pt", "4e", 0.5, 0.1674, 0.0901], ["In", "2b", 0.5, 0, 0.3302], ["Sn", "4e", 0.5, 0.1307, 0.7209]], "relaxed_in": "r²SCAN", "starting_structure": "a calculated one from the Open Quantum Materials Database"}, "values": {"unscreened_plasma_energy_of_free_electrons_eV": 3.66, "least_unscreened_plasma_energy_over_polarisations_eV": 2.41, "polarisation_of_plasmon_and_onset": "along a", "lowest_plasmon_eV": 13.95, "interband_onset_eV": null, "reflectance_percent": {"450 nm": 47, "550 nm": 47, "633 nm": 51, "650 nm": 51}, "permittivity_at_633_nm": {"ε1": 5.4, "ε2": 20}, "dip_in_reflectance": {"wavelength_nm": 480, "reflectance_percent": 45}, "interband_ε2": {"0.5 eV": 13, "0.75 eV": 9.4, "1 eV": 9.6, "1.25 eV": 20, "1.5 eV": 27, "2 eV": 20, "3 eV": 17, "5 eV": 8.5}, "colour_CIELAB": {"L*": 75, "a*": 3, "b*": 1, "C*": 3}, "sunlight_absorbed_by_an_opaque_piece_percent": 49, "daylight_through_a_10_nm_film_percent": 25, "width_of_hyperbolic_range_eV": 0.25, "absorption_of_a_small_sphere_in_water_um2_per_um3": {"400 to 700 nm": 13, "700 to 1350 nm": 4.4}, "mean_interband_ε2_from_800_to_2500_nm": 15}, "ground_state": {"method": "r²SCAN", "program": "dft", "energy_above_hull_meV_per_atom": 0, "magnetic_order": "none"}, "notes_on_the_results": {"notes": ["The free electrons' plasma energy is 3.66 eV (5.2 along a, 2.4 along b and 2.6 along c). The plasmon is given for light polarised along a, where the crystal conducts best. That polarisation's ε₁ first rises through zero at 1.00 eV, but with an ε₂ of 9.5 that is too damped to count as a plasmon. The lowest zero that is sharp, or has little loss, is the plasmon at 13.95 eV.", "Up to 8 eV, the mean ε₂ of the transitions between bands has a local peak of 27 at 1.5 eV. For light polarised along a, the ε₂ of the transitions between bands is already over 1 at 0.3 eV, the lowest energy that is looked at, so no onset is given. A clear window, in which it stays under 1 just above the plasmon, is looked for only where the plasmon lies under 5 eV.", "At 633 nm, by axis, ε is −0.31 + 13i along a, 9.7 + 24i along b and 6.7 + 23i along c. Depending on the polarisation, it reflects 48% along a, 52% along b and 52% along c, a contrast of 5 points by the unrounded values.", "The absorption of a small sphere of it in water has no strong, clear peak between 0.5 and 5 eV, but rises to 60 μm² per μm³ by 5 eV. The sphere's plasmon needs ε₁ near −3.5 and a small ε₂.", "From 0.67 eV to 0.92 eV the crystal is hyperbolic: ε₁ is negative for one polarisation and positive for another, and in both larger in size than ε₂. The loss matters least at 0.89 eV, where ε is −12 + 7.8i along a, 20 + 14i along b and 15 + 10i along c. Its lower end is set by the positive ε₁, and just beyond it ε is 14 + 15i along b. Its upper end is set by the negative ε₁, and just beyond it ε is −7.2 + 7.9i along a."]}, "run_times": {"this_property": ["r²SCAN single point with independent-particle optics (9 atoms, 360 k-points, 180-point k-mesh for the optics, 152 bands, k·p interpolation between the k-points): 2.1 min on 4 vCPUs (AMD EPYC)."]}}